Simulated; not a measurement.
{"series": "The ions of TaF₃₋ₙClₙ, in the gas", "what_changes": "the number of F ligands that Cl replaces, n", "about": "These values are gathered from the members' own records, and the series may have further members that aren't given here. A pair of members is compared in the methods that have both. The methods disagree on it if two put it in opposite orders, each by more than any stated margin, and it's otherwise too close to tell if one is within that margin. Signs are counted likewise. A percentage is null where the mean size is within the margin. Agreement between methods doesn't show that they're right.", "quantities": [{"quantity": "the vertical ionisation energy, in eV", "methods_and_checks": ["Single points in PySCF, in a triple-zeta basis with diffuse functions (quadruple zeta for CCSD(T)), on ωB97X-D3(BJ) structures, with a shared spin–orbit shift and, unless the value is vertical, zero-point energy. A member may never have been made. The check that follows covers only the members that are marked as within it. On 24 measured vertical ionisation energies of transition metals' compounds (d⁰ and d¹⁰ halides and oxides, metallocenes and two carbonyls), ωB97M-V is off by a mean of 0.22 eV (2.3%), which passes the limit of 5% that was set beforehand, as do its trends."], "members": [{"member": "TaF3", "ωB97M-V": 8.4, "PBE0-D3(BJ)": 8.23, "r²SCAN-D4": 8.09, "B2GP-PLYP-D3(BJ)": 8.29, "CCSD(T)": 8.35}, {"member": "TaFCl2", "note": "The triplet of TaFCl2 lies too close to its singlet to be sure of its spin. In ωB97M-V, TaFCl2 is a mixture of spins (⟨S²⟩ is 0.29, against 0.00 for a pure singlet), and no energy is corrected for that.", "ωB97M-V": 7.99, "PBE0-D3(BJ)": 7.83, "r²SCAN-D4": 7.77, "B2GP-PLYP-D3(BJ)": 7.8, "CCSD(T)": 7.87}, {"member": "TaCl3", "note": "The methods disagree on the spin of TaCl3: the triplet is lower in PBE0-D3(BJ), by up to 0.03 eV. The relaxed TaCl3 is taken as the singlet in every method. In ωB97M-V, TaCl3 is a mixture of spins (⟨S²⟩ is 0.43, against 0.00 for a pure singlet), and no energy is corrected for that.", "ωB97M-V": 7.82, "PBE0-D3(BJ)": 7.65, "r²SCAN-D4": 7.6, "B2GP-PLYP-D3(BJ)": 7.61, "CCSD(T)": 7.68}], "agreement": {"margin": 0.05, "all methods": {"on_each_member's_sign": {"agree": 3, "disagree": 0}, "on_each_pair's_order": {"agree": 3, "disagree": 0}}, "PBE0-D3(BJ) against ωB97M-V": {"on_each_member's_sign": {"agree": 3, "disagree": 0}, "on_each_pair's_order": {"agree": 3, "disagree": 0}, "mean_difference": -0.167, "mean_absolute_difference_as_percent_of_the_mean_size": 2.1, "mean_absolute_difference_in_changes_between_members_as_percent_of_their_mean_size": 1.7}, "r²SCAN-D4 against ωB97M-V": {"on_each_member's_sign": {"agree": 3, "disagree": 0}, "on_each_pair's_order": {"agree": 3, "disagree": 0}, "mean_difference": -0.25, "mean_absolute_difference_as_percent_of_the_mean_size": 3.1, "mean_absolute_difference_in_changes_between_members_as_percent_of_their_mean_size": 15.5}, "B2GP-PLYP-D3(BJ) against ωB97M-V": {"on_each_member's_sign": {"agree": 3, "disagree": 0}, "on_each_pair's_order": {"agree": 3, "disagree": 0}, "mean_difference": -0.17, "mean_absolute_difference_as_percent_of_the_mean_size": 2.1, "mean_absolute_difference_in_changes_between_members_as_percent_of_their_mean_size": 17.2}, "CCSD(T) against ωB97M-V": {"on_each_member's_sign": {"agree": 3, "disagree": 0}, "on_each_pair's_order": {"agree": 3, "disagree": 0}, "mean_difference": -0.103, "mean_absolute_difference_as_percent_of_the_mean_size": 1.3, "mean_absolute_difference_in_changes_between_members_as_percent_of_their_mean_size": 15.5}}}, {"quantity": "the adiabatic ionisation energy, in eV", "methods_and_checks": ["Single points in PySCF, in a triple-zeta basis with diffuse functions (quadruple zeta for CCSD(T)), on ωB97X-D3(BJ) structures, with a shared spin–orbit shift and, unless the value is vertical, zero-point energy. A member may never have been made. Each ion has the lowest form that any start reached. Other isomers weren't searched for, and may lie lower. The check that follows covers only the members that are marked as within it. On 23 measured adiabatic ionisation energies of transition metals' compounds (small oxides, carbonyls, Cp compounds and three monofluorides), ωB97M-V is off by a mean of 0.22 eV (2.9%), which passes the limit of 5% that was set beforehand, as do its trends."], "members": [{"member": "TaF3", "ωB97M-V": 8.29, "PBE0-D3(BJ)": 8.1, "r²SCAN-D4": 7.97, "B2GP-PLYP-D3(BJ)": 8.19, "CCSD(T)": 8.27}, {"member": "TaFCl2", "note": "The triplet of TaFCl2 lies too close to its singlet to be sure of its spin. In ωB97M-V, TaFCl2 is a mixture of spins (⟨S²⟩ is 0.29, against 0.00 for a pure singlet), and no energy is corrected for that.", "ωB97M-V": 7.87, "PBE0-D3(BJ)": 7.7, "r²SCAN-D4": 7.66, "B2GP-PLYP-D3(BJ)": 7.69, "CCSD(T)": 7.79}, {"member": "TaCl3", "note": "The methods disagree on the spin of TaCl3: the triplet is lower in PBE0-D3(BJ), by up to 0.03 eV. The relaxed TaCl3 is taken as the singlet in every method. In ωB97M-V, TaCl3 is a mixture of spins (⟨S²⟩ is 0.43, against 0.00 for a pure singlet), and no energy is corrected for that.", "ωB97M-V": 7.69, "PBE0-D3(BJ)": 7.52, "r²SCAN-D4": 7.49, "B2GP-PLYP-D3(BJ)": 7.5, "CCSD(T)": 7.59}], "agreement": {"margin": 0.05, "all methods": {"on_each_member's_sign": {"agree": 3, "disagree": 0}, "on_each_pair's_order": {"agree": 3, "disagree": 0}}, "PBE0-D3(BJ) against ωB97M-V": {"on_each_member's_sign": {"agree": 3, "disagree": 0}, "on_each_pair's_order": {"agree": 3, "disagree": 0}, "mean_difference": -0.177, "mean_absolute_difference_as_percent_of_the_mean_size": 2.2, "mean_absolute_difference_in_changes_between_members_as_percent_of_their_mean_size": 3.3}, "r²SCAN-D4 against ωB97M-V": {"on_each_member's_sign": {"agree": 3, "disagree": 0}, "on_each_pair's_order": {"agree": 3, "disagree": 0}, "mean_difference": -0.243, "mean_absolute_difference_as_percent_of_the_mean_size": 3.1, "mean_absolute_difference_in_changes_between_members_as_percent_of_their_mean_size": 20.0}, "B2GP-PLYP-D3(BJ) against ωB97M-V": {"on_each_member's_sign": {"agree": 3, "disagree": 0}, "on_each_pair's_order": {"agree": 3, "disagree": 0}, "mean_difference": -0.157, "mean_absolute_difference_as_percent_of_the_mean_size": 2.0, "mean_absolute_difference_in_changes_between_members_as_percent_of_their_mean_size": 15.0}, "CCSD(T) against ωB97M-V": {"on_each_member's_sign": {"agree": 3, "disagree": 0}, "on_each_pair's_order": {"agree": 3, "disagree": 0}, "mean_difference": -0.0667, "mean_absolute_difference_as_percent_of_the_mean_size": 0.8, "mean_absolute_difference_in_changes_between_members_as_percent_of_their_mean_size": 13.3}}}, {"quantity": "the adiabatic electron affinity, in eV", "methods_and_checks": ["Single points in PySCF, in a triple-zeta basis with diffuse functions (quadruple zeta for CCSD(T)), on ωB97X-D3(BJ) structures, with a shared spin–orbit shift and, unless the value is vertical, zero-point energy. A member may never have been made. Each ion has the lowest form that any start reached. Other isomers weren't searched for, and may lie lower. The check that follows covers only the members that are marked as within it. On 36 measured adiabatic electron affinities of transition metals' compounds (mostly oxides and carbonyls, with only two halides), ωB97M-V is off by a mean of 0.20 eV (9.8%), which passes the limit of 12% that was set beforehand, as do its trends."], "members": [{"member": "TaF3", "ωB97M-V": 0.69, "PBE0-D3(BJ)": 0.75, "r²SCAN-D4": 0.76, "B2GP-PLYP-D3(BJ)": 0.73, "CCSD(T)": 0.76}, {"member": "TaFCl2", "note": "The triplet of TaFCl2 lies too close to its singlet to be sure of its spin. In ωB97M-V, TaFCl2 is a mixture of spins (⟨S²⟩ is 0.29, against 0.00 for a pure singlet), and no energy is corrected for that.", "ωB97M-V": 1.13, "PBE0-D3(BJ)": 1.13, "r²SCAN-D4": 1.06, "B2GP-PLYP-D3(BJ)": 1.2, "CCSD(T)": 1.25}, {"member": "TaCl3", "note": "The methods disagree on the spin of TaCl3: the triplet is lower in PBE0-D3(BJ), by up to 0.03 eV. The relaxed TaCl3 is taken as the singlet in every method. In ωB97M-V, TaCl3 is a mixture of spins (⟨S²⟩ is 0.43, against 0.00 for a pure singlet), and no energy is corrected for that. Its own record has more doubts.", "ωB97M-V": 1.27, "PBE0-D3(BJ)": 1.42, "r²SCAN-D4": 1.28, "B2GP-PLYP-D3(BJ)": 1.24, "CCSD(T)": 1.3}], "agreement": {"margin": 0.05, "all methods": {"on_each_member's_sign": {"agree": 3, "disagree": 0}, "on_each_pair's_order": {"agree": 2, "disagree": 0, "too_close_to_tell": 1}}, "PBE0-D3(BJ) against ωB97M-V": {"on_each_member's_sign": {"agree": 3, "disagree": 0}, "on_each_pair's_order": {"agree": 3, "disagree": 0}, "mean_difference": 0.07, "mean_absolute_difference_as_percent_of_the_mean_size": 6.8, "mean_absolute_difference_in_changes_between_members_as_percent_of_their_mean_size": 25.9}, "r²SCAN-D4 against ωB97M-V": {"on_each_member's_sign": {"agree": 3, "disagree": 0}, "on_each_pair's_order": {"agree": 3, "disagree": 0}, "mean_difference": 0.00333, "mean_absolute_difference_as_percent_of_the_mean_size": 4.9, "mean_absolute_difference_in_changes_between_members_as_percent_of_their_mean_size": 24.1}, "B2GP-PLYP-D3(BJ) against ωB97M-V": {"on_each_member's_sign": {"agree": 3, "disagree": 0}, "on_each_pair's_order": {"agree": 2, "disagree": 0, "too_close_to_tell": 1}, "mean_difference": 0.0267, "mean_absolute_difference_as_percent_of_the_mean_size": 4.5, "mean_absolute_difference_in_changes_between_members_as_percent_of_their_mean_size": 17.2}, "CCSD(T) against ωB97M-V": {"on_each_member's_sign": {"agree": 3, "disagree": 0}, "on_each_pair's_order": {"agree": 2, "disagree": 0, "too_close_to_tell": 1}, "mean_difference": 0.0733, "mean_absolute_difference_as_percent_of_the_mean_size": 7.1, "mean_absolute_difference_in_changes_between_members_as_percent_of_their_mean_size": 15.5}}}, {"quantity": "the peak of the total cross section for ionisation by electrons, in Å²", "methods_and_checks": ["The binary-encounter-Bethe (BEB) model, on PySCF's Hartree–Fock orbitals with its threshold moved to DFT's ionisation energy, or on G₀W₀'s levels from ωB97X-D3(BJ). Both have core potentials beyond Ne. On 1 measured peak cross section of a transition metal's compound, BEB on Hartree–Fock's levels is off by 0.30 Å² (2.0%), but that is too few to judge."], "members": [{"member": "TaF3", "BEB on Hartree–Fock's levels": 6.88, "BEB on G₀W₀'s levels": 8.19}, {"member": "TaFCl2", "note": "The triplet of TaFCl2 lies too close to its singlet to be sure of its spin. In ωB97M-V, TaFCl2 is a mixture of spins (⟨S²⟩ is 0.29, against 0.00 for a pure singlet), and no energy is corrected for that.", "BEB on Hartree–Fock's levels": 11.3, "BEB on G₀W₀'s levels": 12.7}, {"member": "TaCl3", "note": "The methods disagree on the spin of TaCl3: the triplet is lower in PBE0-D3(BJ), by up to 0.03 eV. The relaxed TaCl3 is taken as the singlet in every method. In ωB97M-V, TaCl3 is a mixture of spins (⟨S²⟩ is 0.43, against 0.00 for a pure singlet), and no energy is corrected for that.", "BEB on Hartree–Fock's levels": 13.6, "BEB on G₀W₀'s levels": 15.2}], "agreement": {"BEB on G₀W₀'s levels against BEB on Hartree–Fock's levels": {"on_each_member's_sign": {"agree": 3, "disagree": 0}, "on_each_pair's_order": {"agree": 3, "disagree": 0}, "mean_difference": 1.44, "mean_absolute_difference_as_percent_of_the_mean_size": 13.6, "mean_absolute_difference_in_changes_between_members_as_percent_of_their_mean_size": 4.3}}}, {"quantity": "the mean static electronic polarisability, in Å³", "methods_and_checks": ["ωB97M-V without its VV10 term, in PySCF, with all electrons in x2c-TZVPPall and diffuse functions. The polarisability is the electronic part alone, from the dipole in small static fields. The check that follows covers only the members that are marked as within it. On 16 measured polarisabilities (of hydrides, halides, three metallocenes and OsO4), ωB97M-V is off by a mean of 0.31 Å³ (3.6%), which passes the limit of 6% that was set beforehand, as do its trends."], "members": [{"member": "TaF3", "ωB97M-V": 7.23}, {"member": "TaFCl2", "note": "The triplet of TaFCl2 lies too close to its singlet to be sure of its spin. In ωB97M-V, TaFCl2 is a mixture of spins (⟨S²⟩ is 0.29, against 0.00 for a pure singlet), and no energy is corrected for that.", "ωB97M-V": 11.0}, {"member": "TaCl3", "note": "The methods disagree on the spin of TaCl3: the triplet is lower in PBE0-D3(BJ), by up to 0.03 eV. The relaxed TaCl3 is taken as the singlet in every method. In ωB97M-V, TaCl3 is a mixture of spins (⟨S²⟩ is 0.43, against 0.00 for a pure singlet), and no energy is corrected for that.", "ωB97M-V": 13.2}]}]}